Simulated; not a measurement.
{"formula": "CoTe2", "space_group": "P-3m1", "property": "surface energy and work function", "of": {"face": "(0 0 0 1)", "termination": "Te, with Co at 1.32 Å beneath it as cut"}, "method": {"name": "r²SCAN+rVV10 on a slab", "program": "dft", "known_error": "In our r²SCAN tests, work functions were 0.2 eV too low on average and up to 0.7 (37 faces of 16 crystals), and five elements' mean surface energies within 21% of measurement; compounds' are untested."}, "notes": ["The surface stress is rough: in our test on one face of a metal, it went from 0.8 to 1.9 N/m with the mesh and the thickness.", "Layers, chains or molecules can stay where the learned potential left them, with forces under the limit, so the outer atoms' moves are unsure.", "The cut breaks no bond between nearest neighbours.", "The slab is bare and stoichiometric. A learned potential (PET-OMat) chose its cut and starting positions, from which r²SCAN+rVV10 relaxed it. A reconstruction may have been missed, and no other thickness was tried.", "The values leave out spin–orbit coupling.", "The remaining notes are on the crystal's structure and ground state.", "A real form can lie above another if it is made at high pressure or temperature. DFT can also misrank two forms, as r²SCAN puts rutile above anatase, and hcp Co above bcc."], "values": {"surface_energy_J_per_m2": 0.35, "cleavage_energy_meV_per_A2": 43.3, "work_function_eV": 5.11, "tensile_surface_stress_averaged_over_directions_N_per_m": 1.2, "outer_atoms_move_out_from_slab_middle_A": {"Te": 0.04}}, "structure": {"cell": {"a": 3.748, "c": 5.542}, "sites": [["Co", "1a", 0, 0, 0], ["Te", "2d", "1/3", "2/3", 0.2382]], "relaxed_in": "r²SCAN+rVV10", "starting_structure": "a calculated one from the Materials Project", "slab": {"atoms": 9, "thickness_A": 16.6, "surface_cell": {"a": 3.75, "b": 3.75, "gamma": 120.0}}}, "ground_state": {"method": "r²SCAN+rVV10", "program": "dft", "energy_above_hull_meV_per_atom": 21, "magnetic_order": "none"}, "notes_on_the_results": {"notes": ["The remaining notes are on the crystal's structure and ground state.", "The crystal lies 21 meV per atom above another structure of this formula, a measured one (COD 1011357) in space group Pnnm."]}, "run_times": {"this_property": ["The learned potential PET-OMat, first guess at the structure, which DFT may not use (3 atoms): 11 s on 4 vCPUs (AMD EPYC).", "The learned potential PET-OMat, screening and relaxations of candidate slabs, 2 runs (at most 112 atoms): 32 s (1 face) and 71 s (12 faces) on 16 vCPUs.", "r²SCAN+rVV10 relaxation in a fixed cell (9 atoms, 100 k-points, cell with vacuum, 5 steps): 17 s on 4 vCPUs (Intel Xeon 6975P-C).", "r²SCAN+rVV10 single point, 2 runs: 11 s (3 atoms, 2,700 k-points) and 28 s (9 atoms, 225 k-points, cell with vacuum) on 4 vCPUs.", "r²SCAN+rVV10 relaxation in a fixed cell (30 atoms, 40 k-points, cell with vacuum, 6 steps): 66 s on 16 vCPUs (AMD EPYC).", "r²SCAN+rVV10 single point, 2 runs: 21 s (3 atoms, 3,075 k-points) and 2.4 min (30 atoms, 75 k-points, cell with vacuum) on 16 vCPUs.", "Together these used 93 vCPU-minutes.", "These runs were for 2 cuts of its faces together."]}}